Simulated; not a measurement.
{"formula": "TaNbIr6", "space_group": "P4/mmm", "property": "relaxed structure and formation energy", "method": {"name": "r²SCAN", "program": "dft", "known_error": "On alloys and other crystals with few anions or none in our tests, it missed measured formation enthalpies by 0.05 eV per atom and volumes by 1.5% on average. Its competing phases and elements may have used any of our builds. Put on one zero, their energies agreed within 0.13 meV per atom in nine of ten, but about one magnetic run in fifty ended in another state."}, "notes": ["A learned potential took the relaxation's first steps, and DFT finished it. No distortion of lower symmetry was looked for, except any that an order of spins or orbitals brings, so the crystal may be unstable against one.", "The values with spin–orbit coupling rest on a further run, with no atom moved. All the others leave it out.", "The hull is built from a list of measured and predicted phases of these elements, in the same method. Most of those were relaxed by a learned potential and then loosely by DFT, which in a few left the potential's cell as it was.", "In our tests the cohesive energies of 22 transition metals missed by 0.4 eV per atom on average, and a compound carries its elements' errors in proportion.", "The states at the Fermi level are averaged over about 0.1 eV.", "A label such as Ir1 counts that element's sites, in the structure's order.", "The formation energy is relative to bcc Ta, bcc Nb and fcc Ir.", "Our list of phases has no other structure of this formula, so none was compared."], "values": {"formation_energy_eV_per_atom": -0.713, "energy_above_hull_meV_per_atom": 6, "cohesive_energy_eV_per_atom": 7.85, "band_gap_eV": 0.0, "states_at_fermi_level_per_eV_per_atom": 0.28, "unenhanced_sommerfeld_coefficient_mJ_per_K2_per_mol_of_atoms": 0.66, "density_g_per_cm3": 19.99, "volume_Å3_per_atom": 14.82, "magnetic_order": "none", "formation_energy_with_spin_orbit_eV_per_atom": -0.709, "band_gap_with_spin_orbit_eV": 0.0, "states_at_fermi_level_with_spin_orbit_per_eV_per_atom": 0.29, "dimensions_of_bonding": 3, "is_polar": false, "nearest_neighbours_Å": {"Ir–Ir": 2.76, "Nb–Ir": 2.76, "Ta–Ir": 2.76}, "neighbours": {"Ta": "12 Ir at 2.76 Å [cuboctahedron]", "Nb": "12 Ir at 2.76 Å [cuboctahedron]", "Ir1": "2 Ta at 2.76 Å, 2 Nb at 2.76 Å and 8 Ir at 2.76 Å [cuboctahedron]", "Ir2": "8 Ir at 2.76 Å, 2 Nb at 2.76 Å and 2 Ta at 2.76 Å [cuboctahedron]"}, "shortest_distances_of_other_pairs_Å": {"Ta–Nb": 3.9, "Ta–Ta": 3.9, "Nb–Nb": 3.9}, "lowest_mixture_of_other_formulas": [{"formula": "TaIr3", "space_group": "Pm-3m", "share_of_atoms": 0.5, "formation_energy_eV_per_atom": -0.751, "structure_is_from": "the Materials Project"}, {"formula": "NbIr3", "space_group": "P6_3/mmc", "share_of_atoms": 0.5, "formation_energy_eV_per_atom": -0.687, "structure_is_by_analogy": true}], "energy_above_that_mixture_meV_per_atom": 6}, "structure": {"cell": {"a": 5.513, "c": 3.9}, "sites": [["Ta", "1a", 0, 0, 0], ["Nb", "1c", 0.5, 0.5, 0], ["Ir", "2f", 0, 0.5, 0], ["Ir", "4k", 0.2501, 0.2501, 0.5]], "relaxed_in": "r²SCAN", "before_relaxation": {"source": "a calculated one from the Alexandria database", "space_group": "P4/mmm", "cell": {"a": 5.557, "c": 3.921}, "sites": [["Ta", "1a", 0, 0, 0], ["Nb", "1c", 0.5, 0.5, 0], ["Ir", "2f", 0, 0.5, 0], ["Ir", "4k", 0.25, 0.25, 0.5]]}}, "notes_on_the_results": {"notes": ["The NbIr₃ in the mixture lies 9 meV per atom below a measured form, which is in space group Pm-3m (COD 1538111).", "No lower state came from starting with parallel spins."]}, "run_times": {"relaxation_and_ground_state": ["The learned potential PET-MAD, first guess at the structure, which DFT may not use (8 atoms): 16 s on 4 vCPUs (AMD EPYC).", "r²SCAN single point, 5 runs (8 atoms): from 8 s (300 k-points, light settings) to 18 s (784 k-points) on 4 vCPUs (AMD EPYC), summing to 70 s.", "r²SCAN relaxation (8 atoms, 300 k-points, 5 steps): 20 s on 4 vCPUs (AMD EPYC).", "r²SCAN relaxation (8 atoms, 784 k-points, 3 steps): 9 s on 16 vCPUs (AMD EPYC).", "r²SCAN single point with band energies (8 atoms, 350 k-points, bands at 194 k-points): 23 s on 4 vCPUs (AMD EPYC).", "r²SCAN single point with density of states (8 atoms, 250 k-points, 2,000-point k-mesh for the density of states): 23 s on 4 vCPUs (AMD EPYC).", "r²SCAN+SOC single point with density of states (8 atoms, 250 k-points, 2,000-point k-mesh for the density of states): 23 s on 16 vCPUs (AMD EPYC).", "Together these used 19 vCPU-minutes."]}}